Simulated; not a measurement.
{"formula": "Sc2FeAuC", "space_group": "P4/mmm", "property": "orbital make-up of the electronic states", "method": {"name": "r²SCAN, with Löwdin's projections of the states", "program": "our DFT code", "known_error": "In our tests on 61 crystals, our DFT code and VASP agreed within 0.05 eV on a centre and 1 point on a share nine times in ten, but another choice of orbitals often changes a share by 10 to 60% of itself, and typically moves a centre by 0.1 eV, or by 0.3 for an early metal's d and 0.7 for a metal's p."}, "notes": ["Our DFT code projects the states on free atoms' orbitals, made orthogonal by Löwdin's method, and our own script averages over energy, so counts and shares are approximate.", "A shell's centre is the mean energy of the middle 80% of its filled states, over all its element's atoms, and its marks are the means around their 10% and 90% points. Its count includes its share of the bonds, so a formally empty shell has one too.", "Energies are from the Fermi level, and states are counted down to −12 eV, or −17 for Sc 3d and C 2p. A shell may have gaps between its marks, so its centre is a mean and needn't be a level. Weight in a distant band can pull a mark far out, and the centre too.", "Densities of states are of both spins, and are converged to about 5%, except beside narrow peaks and in dips. Those at the Fermi level are averaged over about 0.1 eV, so beside a steep edge they take in its tail.", "The rest of the states lies in shells that aren't named, such as most elements' outer s, or in no orbital, as between the atoms. Most metals' empty p shells aren't projected on, so their neighbours' counts and shares take in part of that weight.", "The d shell of Sc is wide enough to take in part of the neighbours' states, so its weight in the filled states and at the Fermi level can be too high.", "These states are calculated without spin–orbit coupling, which would split Au 5d.", "The remaining notes are on the crystal's structure and ground state.", "r²SCAN can give a metal moments that are too large, or that the real one lacks, and can choose the wrong order."], "values": {"filled_shells": {"Sc 3d": {"electrons_per_atom": 1.8, "centre_eV": -2.4, "lower_mark_eV": -6.3, "upper_mark_eV": -0.3}, "Fe 3d": {"electrons_per_atom": 6.7, "centre_eV": -2.39, "lower_mark_eV": -4.7, "upper_mark_eV": -0.6}, "Au 5d": {"electrons_per_atom": 9.6, "centre_eV": -4.92, "lower_mark_eV": -5.4, "upper_mark_eV": -4.1}, "C 2p": {"electrons_per_atom": 3.6, "centre_eV": -3.36, "lower_mark_eV": -5.5, "upper_mark_eV": -1.4}}, "states_at_the_fermi_level_per_eV_per_atom": 0.3, "mean_states_per_eV_per_atom_in_ranges_from_the_fermi_level": {"−1.5 to 0 eV": 0.61, "−0.3 to 0 eV": 0.45, "0 to 0.3 eV": 0.31, "0 to 1.5 eV": 0.57}, "shares_at_the_fermi_level_percent": {"Sc 3d": 46, "Fe 3d": 18, "Au 5d": 4, "C 2p": 3, "the rest": 30}, "states_at_the_fermi_level_per_eV_per_atom_of_its_element": {"Sc 3d": 0.34, "Fe 3d": 0.26, "Au 5d": 0.063, "C 2p": 0.044}}, "structure": {"cell": {"a": 4.583, "c": 3.702}, "sites": [["Sc", "2e", 0, 0.5, 0.5], ["Fe", "1a", 0, 0, 0], ["Au", "1c", 0.5, 0.5, 0], ["C", "1b", 0, 0, 0.5]], "relaxed_in": "r²SCAN", "starting_structure": "a calculated one from the Open Quantum Materials Database"}, "ground_state": {"method": "r²SCAN", "program": "our DFT code", "energy_above_hull_meV_per_atom": 0, "magnetic_order": "antiferromagnetic"}, "notes_on_the_results": {"notes": ["Within 1.5 eV of the Fermi level the density of states, per eV and atom and averaged over about 0.1 eV, is highest (1.08) at −0.70 eV. It stays above half of that from −0.88 to −0.23 eV. Within 1.5 eV of the Fermi level it is lowest (0.27) at +0.10 eV."]}, "run_times": {"this_property": ["Our DFT code, r²SCAN single point with density of states (10 atoms, 320 k-points, 1,764-point k-mesh for the density of states, spin-polarised): 27 s on 16 vCPUs (AMD EPYC)."]}}